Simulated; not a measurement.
{"formula": "Na4Sc3AlS8", "space_group": "R-3m", "property": "spin–orbit splittings at the band edges", "method": {"name": "r²SCAN with spin–orbit coupling", "program": "dft", "known_error": "In our tests on 11 semiconductors with no atom heavier than tellurium, r²SCAN's split-off energies were typically 5% under the measured ones (in Carrier and Wei, arXiv:cond-mat/0403409), while its gaps are usually too narrow, and its spin splittings have had only one test against measurement (Sakano et al., arXiv:1205.3005)."}, "notes": ["The bands, and so the gap, were made self-consistent with spin–orbit coupling, with no atom moved.", "The crystal has an inversion, which with time reversal keeps every level twofold, so no band's spins are split.", "The remaining notes are on the crystal's structure and ground state.", "The gap in r²SCAN is typically 20 to 30% too narrow, by our tests."], "values": {"r²SCAN_gap_without_the_coupling_eV": 1.87, "r²SCAN_gap_with_the_coupling_eV": 1.84, "valence_top_at": "Γ", "conduction_bottom_at": "Γ", "valence_spin_splitting_meV": 0, "valence_spin_splitting_coefficient_α_eV_Å": 0, "conduction_spin_splitting_meV": 0, "conduction_spin_splitting_coefficient_α_eV_Å": 0}, "structure": {"cell": {"a": 7.431, "c": 19.677}, "sites": [["Na", "3a", 0, 0, 0], ["Na", "9e", 0.5, 0, 0], ["Sc", "9d", 0.5, 0, 0.5], ["Al", "3b", 0, 0, 0.5], ["S", "6c", 0, 0, 0.2394], ["S", "18h", 0.1602, 0.8398, 0.5706]], "relaxed_in": "r²SCAN", "starting_structure": "a calculated one from the Alexandria database"}, "ground_state": {"method": "r²SCAN", "program": "dft", "energy_above_hull_meV_per_atom": 31, "magnetic_order": "none"}, "notes_on_the_results": {"notes": ["Without the coupling, neither edge is a threefold level that lies clear of the other bands, so no split-off energy is given."]}, "run_times": {"this_property": ["r²SCAN+SOC single point with band energies (16 atoms, 3×3×3 k-mesh, with a search for the band edges over many further k-points): 8 s on 16 vCPUs (Intel Xeon)."]}}